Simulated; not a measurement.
{"formula": "Al", "space_group": "Im-3m", "property": "vacancy", "of": {"defect": "Al vacancy", "charge": 0}, "method": {"name": "r²SCAN supercell, relaxed in a fixed cell", "program": "dft", "known_error": "In 25 pure metals the vacancy's energy was 0.3 eV from the measured one on average and up to 1.1 eV off; no alloy or metallic compound was checked, and of magnetic compounds only two oxides, whose O vacancies were 0.3 and 0.9 eV too high."}, "notes": ["It is in a supercell of 54 atoms that repeats every 9.6 Å.", "Its cell was run without spin, so no moment was looked for.", "The remaining notes are on the crystal's structure and ground state.", "A real form can lie above another if it is made at high pressure or temperature. DFT can also misrank two forms, as r²SCAN puts rutile above anatase, and hcp Co above bcc."], "caution": "Some of these results are doubtful; see the notes after them.", "structure": {"cell": {"a": 3.189}, "sites": [["Al", "2a", 0, 0, 0]], "relaxed_in": "r²SCAN", "starting_structure": "a calculated one from the Materials Project"}, "values": {"formation_energy_with_its_atom_put_in_its_element_eV": 0.04, "the_same_with_no_atom_moved_eV": 0.34, "formation_energy_with_its_atom_put_in_this_form_of_it_eV": 0.15, "element_as": "fcc Al (space group Fm-3m)", "change_of_net_moment_muB": null}, "measured": ["Measured on Al (fcc, Fm-3m): vacancy formation energy 0.66 eV (quenching).", "Measured on Al (Fm-3m): vacancy formation energy 68 kJ/mol.", "Measured on Al (fcc, Fm-3m): vacancy formation energy 0.68 eV (muon trapping)."], "ground_state": {"method": "r²SCAN", "program": "dft", "energy_above_hull_meV_per_atom": 114, "magnetic_order": "none"}, "notes_on_the_results": {"notes": ["The energy with no atom moved is rough, since it adds the gain by relaxing as found on the relaxation's coarser k-points.", "Relaxing moves the nearest atoms: 14 Al by between 0.21 Å inwards and 0.07 Å outwards.", "The final run's finer k-points raised the vacancy's energy by 0.20 eV, which is included. A learned potential (PET-OMat) finds the crystal itself ready to distort, which may be its own error, so DFT started from the undistorted crystal. Other minima weren't looked for, and one may be lower.", "The remaining notes are on the crystal's structure and ground state.", "Another structure of this formula, a measured one (COD 9012002) in space group Fm-3m, lies 113 meV per atom below the crystal."]}, "run_times": {"this_property": ["The learned potential PET-OMat, relaxations of a supercell with a vacancy (53 atoms, 1 defect position): 28 s on 16 vCPUs (AMD EPYC).", "r²SCAN relaxation in a fixed cell, 2 runs (3×3×3 k-mesh): 10 s (53 atoms, 5 steps) and 11 s (54 atoms, 4 steps) on 16 vCPUs (AMD EPYC).", "r²SCAN single point, 3 runs: from 4 s (1 atom, 24×24×24 k-mesh) to 13 s (53 atoms, 3×3×3 k-mesh) on 4 vCPUs (AMD EPYC), summing to 21 s.", "r²SCAN single point (53 atoms, 256 k-points): 22 s on 16 vCPUs (AMD EPYC).", "Together these used 20 vCPU-minutes.", "Its runs, timed or not, include those on the perfect crystal, but not any shared ones behind its element's energy."]}}